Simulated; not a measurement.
{"formula": "NaTlMgBr6", "space_group": "P-31c", "property": "orbital make-up of the electronic states", "method": {"name": "r²SCAN+rVV10, with Löwdin's projections of the states", "program": "our DFT code", "known_error": "In our tests on 61 crystals, our DFT code and VASP agreed within 0.05 eV on a centre and 1 point on a share nine times in ten, but another choice of orbitals often changes a share by 10 to 60% of itself, and typically moves a centre by 0.1 eV, or by 0.3 for an early metal's d and 0.7 for a metal's p."}, "notes": ["Our DFT code projects the states on free atoms' orbitals, made orthogonal by Löwdin's method, and our own script averages over energy, so counts and shares are approximate.", "A shell's centre is the mean energy of the middle 80% of its filled states, over all its element's atoms, and its marks are the means around their 10% and 90% points. Its count includes its share of the bonds, so a formally empty shell has one too.", "Energies are from the valence-band top, and states are counted down to −17 eV. A shell may have gaps between its marks, so its centre is a mean and needn't be a level. Weight in a distant band can pull a mark far out, and the centre too.", "The shares of the highest filled and the lowest empty state are means over any states that are degenerate with them. Those within 0.3 eV can differ, since a flatter band nearby can outweigh that state.", "The rest of the states lies in shells that aren't named, such as most elements' outer s, or in no orbital, as between the atoms. Most metals' empty p shells aren't projected on, so their neighbours' counts and shares take in part of that weight.", "These states are calculated without spin–orbit coupling, which would split Br 4p and Tl 6p.", "The remaining notes are on the crystal's structure and ground state.", "The gap of a halide in r²SCAN+rVV10 is typically 25 to 35% too narrow, by our tests."], "structure": {"cell": {"a": 6.876, "c": 12.892}, "sites": [["Na", "2b", 0, 0, 0], ["Tl", "2c", "1/3", "2/3", 0.25], ["Mg", "2d", "2/3", "1/3", 0.25], ["Br", "12i", 0.0108, 0.3602, 0.6292]], "relaxed_in": "r²SCAN+rVV10", "starting_structure": "a calculated one from the Alexandria database"}, "values": {"filled_shells": {"Tl 6s": {"electrons_per_atom": 1.1, "centre_eV": -5.52, "lower_mark_eV": -10.5, "upper_mark_eV": -5.2}, "Tl 6p": {"electrons_per_atom": 1.4, "centre_eV": null, "lower_mark_eV": null, "upper_mark_eV": -1.6}, "Br 4p": {"electrons_per_atom": 5.5, "centre_eV": -1.26, "lower_mark_eV": -3.0, "upper_mark_eV": -0.2}}, "shares_within_0.3_eV_of_the_valence_band_top_percent": {"Br 4p": 99, "the rest": 1}, "shares_within_0.3_eV_of_the_conduction_band_bottom_percent": {"Br 4p": 55, "Tl 6s": 40, "the rest": 5}, "shares_of_the_highest_filled_state_percent": {"Br 4p": 100}, "shares_of_the_lowest_empty_state_percent": {"Br 4p": 45, "Tl 6s": 37, "the rest": 18}}, "ground_state": {"method": "r²SCAN+rVV10", "program": "our DFT code", "energy_above_hull_meV_per_atom": 13, "magnetic_order": "none"}, "notes_on_the_results": {"notes": ["Part of Tl 6p lies far down, among the s bands, which pull its lower mark down to −13.7 eV, and can pull its centre too, which comes out at −6.02 eV, so neither is given as a value."]}, "run_times": {"this_property": ["Our DFT code, r²SCAN+rVV10 single point with density of states (18 atoms, 75 k-points, 500-point k-mesh for the density of states): 31 s on 16 vCPUs (Intel Xeon)."]}}